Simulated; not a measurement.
{"formula": "CuGa2O(SeO3)3", "space_group": "Pmna", "property": "band gap", "method": {"name": "HSE06, without phonons or spin–orbit coupling", "program": "dft", "known_error": "In our tests on nine magnetic oxides of copper, HSE06's gap was always wider than the measured one, by 1.4 eV on average."}, "notes": ["Excitations within a partly filled d shell can absorb light far below this gap.", "Coordinates of k are in the reciprocal axes of the conventional cell.", "The remaining notes are on the crystal's structure and ground state.", "r²SCAN binds monovalent Cu in oxides too weakly against divalent Cu and the metal, by about 0.1 eV for each Cu atom in our test against measurement. So it makes Cu₂O unstable against CuO and Cu, though the real one is stable.", "r²SCAN can choose the wrong magnetic order, or give one to a crystal that really has none."], "caution": "The crystal's structure or ground state is in some doubt; see the notes after the results.", "values": {"band_gap_eV": 3.4, "gap_type": "direct", "valence_top_at": "zone-boundary point k = (0, 0.5, 0)", "conduction_bottom_at": "zone-boundary point k = (0, 0.5, 0)", "least_direct_gap_eV": 3.4, "sizes_of_the_largest_moments_within_atomic_spheres_μB": {"Cu": 0.76}}, "structure": {"cell": {"a": 6.625, "b": 9.745, "c": 13.099}, "sites": [["Cu", "4g", 0.25, 0.1643, 0.25], ["Ga", "4g", 0.25, 0.7204, 0.25], ["Ga", "4h", 0, 0.492, 0.6236], ["Se", "4h", 0, 0.0517, 0.8798], ["Se", "4h", 0, 0.1952, 0.4682], ["Se", "4h", 0, 0.4254, 0.1337], ["O", "4h", 0, 0.0504, 0.2283], ["O", "4h", 0, 0.3716, 0.2597], ["O", "4h", 0, 0.3318, 0.7025], ["O", "4h", 0, 0.3758, 0.4841], ["O", "8i", 0.1976, 0.4618, 0.8676], ["O", "8i", 0.2009, 0.1551, 0.8583], ["O", "8i", 0.2068, 0.1769, 0.3935]], "relaxed_in": "r²SCAN", "starting_structure": "a measured one from the Crystallography Open Database"}, "ground_state": {"method": "r²SCAN", "program": "dft", "energy_above_hull_meV_per_atom": 11, "band_gap_eV": 0.85, "magnetic_order": "antiferromagnetic", "kind_of_order_is_decided_in_this_method": false}, "notes_on_the_results": {"notes": ["The conduction bands are as low at Γ, to within 0.01 eV.", "The remaining notes are on the crystal's structure and ground state.", "The crystal's relaxation moved far from the starting structure.", "The magnetic order is undecided, since the lowest states are too close to rank with confidence."]}, "run_times": {"this_property": ["HSE06 single point with band energies (64 atoms, 4 k-points, bands at 6 k-points, spin-polarised): 2.2 min on 32 vCPUs (AMD EPYC)."]}}